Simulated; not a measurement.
{"formula": "LaMg9Ga3", "space_group": "C2/m", "property": "Bader charges", "method": {"name": "r²SCAN, with Bader's analysis of the density", "program": "our DFT code", "known_error": "In our tests on over 100 crystals, our DFT code's and VASP's mean charges of an element differed by 0.01 e in the median, and by about 0.3 e at most, in perchlorates, where our DFT code's match a calculation with all the electrons."}, "notes": ["Sites are numbered by element in the order of the structure's list, and are given only where an element's atoms differ by 0.05 e or more.", "A Bader charge is not an oxidation state: in a salt it's usually smaller, and in an alloy it also counts how the atoms share the space.", "Our own script averages the atoms' charges, and gives any maximum of the density on a bond between two like atoms of a non-metal or metalloid to those atoms.", "Electrons between the atoms, as in an electride, count as an atom's unless the density has a maximum there."], "values": {"mean_charges_e": {"La": 1.04, "Mg": 1.08, "Ga": -3.29}, "charges_of_unlike_sites_e": {"Mg1": 0.95, "Mg2": 1.11, "Mg3": 1.08, "Ga1": -4.98, "Ga2": -2.44}, "mean_basin_volumes_Å3": {"La": 28.8, "Mg": 11.2, "Ga": 47.4}, "electrons_outside_the_atoms_per_formula_unit": 0.87}, "structure": {"cell": {"a": 5.707, "b": 13.971, "c": 7.583, "beta": 111.76}, "sites": [["La", "2a", 0, 0, 0], ["Mg", "2c", 0, 0, 0.5], ["Mg", "8j", 0.1027, 0.39, 0.2125], ["Mg", "8j", 0.1741, 0.1778, 0.3465], ["Ga", "2d", 0, 0.5, 0.5], ["Ga", "4e", 0.25, 0.25, 0]], "relaxed_in": "r²SCAN", "starting_structure": "a calculated one from the Alexandria database"}, "ground_state": {"method": "r²SCAN", "program": "our DFT code", "energy_above_hull_meV_per_atom": 52, "magnetic_order": "none"}, "notes_on_the_results": {"notes": ["The density has maxima away from the nuclei, whose 0.87 electrons per formula unit belong to no atom.", "The basins leave out 3% of the cell, where the density is under 0.001 electrons per bohr³ or belongs to no atom."]}, "run_times": {"this_property": ["Our DFT code, r²SCAN single point with Bader charges (13 atoms, 375 k-points): 33 s on 16 vCPUs (AMD EPYC)."]}}